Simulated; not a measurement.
{"conductor": "TiSi2 (C54)", "space_group": "Fddd", "boundary": "(011) twin boundary", "disorientation_deg": 88, "guest": "Ag in place of Si", "series": ["The resistance that guests add to the (011) twin boundary of TiSi2 (C54)", "The resistance that Ag adds to conductors' grain boundaries"], "method": "Landauer transmission at zero bias between two semi-infinite perfect crystals, from plane-wave PAW DFT in our DFT code, in r²SCAN, PBEsol and LAK (the meta-GGA of Lebeda, Aschebrock and Kümmel), all on one structure. The junction's potential comes from a slab of 98 atoms, with about 15 Å or more of each crystal, k-points that span 38 Å or more, a Gaussian smearing of 0.1 eV and no search for lower electronic states. Each crystal's potential comes from a bulk run of its own. The plane waves fade out smoothly around 420 eV in r²SCAN, 330 eV in PBEsol and 570 eV in LAK. The conductance per area, G, is averaged over the electrons' energies at 300 K, with the atoms at rest, and is summed over 1,453 inequivalent k-points in r²SCAN, which the program refined. With G₁ and G₂ the perfect crystals' ballistic conductances, the specific resistance is 1/G − (1/G₁ + 1/G₂)/2, a formula that takes the arriving electrons' directions to be randomised. 1 fΩ m² is 10⁻¹⁵ Ω m². Those sizes and methods are of the cell with 3.53 guests per nm². The clean boundary has the same cutoffs, in its own repeat.", "structure_found_by": "The clean boundary is flat, ordered and at 0 K. 1,394 trials on interatomic potentials, ranked by the learned potential PET-MAD, proposed its forms, at the crystal's own composition. r²SCAN relaxed the best in a periodic bicrystal, whose boundaries are about 12 Å apart, and this is the lowest that ended soundly, or the simplest that ties with it. It was then set between two perfect crystals at r²SCAN's lattice, which were held at the offset of that bicrystal's grains, and r²SCAN relaxed the 19 Å between them again, in a slab with about 7 Å or more of each. At 0.88 guests per nm², a learned potential proposed the guest's sites, r²SCAN relaxed 2 of them, and the lowest sound one was taken. Each denser cell starts from that site in a smaller repeat, with no new search, so it needn't be the lowest form at its coverage, and whether it would form wasn't calculated. Every cell was relaxed as a bicrystal with guests at one of its two boundaries, whose grains could part and slide, and then between perfect crystals as the clean one was. The guests are an ordered array, and not a random one. The dilute guest had no moment over 0.1 μB, so no cell has spin.", "tests": "On 15 ordered grain boundaries in 11 conductors, 25 Å of each crystal in the slab changed the resistance by at most 0.5%. Relaxing a region about 10 Å thicker around each of those boundaries changed its resistance by at most 2%. As a second code, SIESTA with TBtrans repeated 200 of our smaller ordered boundaries in PBEsol, on the same structures and by the same formula. Of those, 95 had a guest, and 183 were drawn at random. It gave no result on 2 more. Our DFT code's whole resistance differed from SIESTA's by a median 1.3%, and by at most 20%. In seven null tests, in which the guest was the host's own atom in a shaken supercell, the resistance came within 1.5% of the clean boundary's, and our margin for a real change is twice that. Without the refined run, what the guests add in the main method moved by a median 0.2% of the clean boundary's resistance, and by at most 3%, in 51 cells of 19 cases. A null test at copper's coherent twin was then 3.6% off, so without that run the margin is 7% at a boundary that reflects under a tenth.", "lab_check": "We found no usable measurement of what a known amount of an impurity adds to a boundary's resistance. On elemental metals' clean boundaries this method missed its lab check, as in earlier studies, since real polycrystals resisted up to several times as much.", "the_dilute_site": {"about": "In r²SCAN, PBEsol and RPBE, on r²SCAN's structures, scaled to each method's lattice, at a fixed length and at 0 K. A negative energy favours the boundary over the guest's lowest such site in the bulk. In 20 tests, twice the area moved such an energy by about 0.04 eV on average (3 to 6% of the mean size), and by 0.2 eV at most. The lab check above isn't of these energies.", "sort": "in place of Si", "distance_from_the_boundary's_plane_A": 1.1, "segregation_energy_eV": {"r²SCAN": -0.37, "PBEsol": -0.36, "RPBE": -0.33}}, "by_coverage": [{"guests_per_nm2": 0.88, "guests'_spacing_along_their_rows_and_between_those_A": [11.2, 10.1], "doubts": ["Some of these results are doubtful; see the notes after them."], "results": {"r²SCAN": {"specific_resistance_fOhm_m2": 1.15, "conductance_per_fOhm_m2": 0.3595, "perfect_crystal's_ballistic_conductance_per_fOhm_m2": 0.612, "percent_of_channels_reflected": 41.3, "program's_estimate_of_the_k_sum's_error_in_the_conductance_percent": 0.7}, "PBEsol": {"specific_resistance_fOhm_m2": 1.11, "conductance_per_fOhm_m2": 0.3647, "perfect_crystal's_ballistic_conductance_per_fOhm_m2": 0.611, "percent_of_channels_reflected": 40.4, "program's_estimate_of_the_k_sum's_error_in_the_conductance_percent": 0.7}, "LAK": {"specific_resistance_fOhm_m2": 1.13, "conductance_per_fOhm_m2": 0.3633, "perfect_crystal's_ballistic_conductance_per_fOhm_m2": 0.616, "percent_of_channels_reflected": 41.0, "program's_estimate_of_the_k_sum's_error_in_the_conductance_percent": 0.8}}, "clean_boundary's_specific_resistance_fOhm_m2": {"r²SCAN": 0.827, "PBEsol": 0.783, "LAK": 0.814}, "added_resistance_fOhm_m2": {"r²SCAN": 0.321, "PBEsol": 0.323, "LAK": 0.314}, "added_as_percent_of_the_clean": {"r²SCAN": 39, "PBEsol": 41, "LAK": 39}, "agreement": "All 3 methods with a value have it raise the resistance, by 39% to 41%.", "in_r²SCAN": {"guest's_neighbours_within_1.25_times_its_shortest_bonds_A": {"Si": [2.38, 2.58, 2.66, 2.73, 3.09], "Ti": [2.63, 2.73, 2.8, 2.82, 2.86]}, "widening_over_the_clean_boundary_A": 0.04, "grains'_slide_from_the_start_A": 0.02, "largest_change_in_a_distance_under_3.5_A_from_the_start_A": 0.01, "guest's_Bader_charge_e": -0.66}, "notes_on_the_results": {"doubts": ["In r²SCAN and PBEsol and LAK this cell or the clean one lacks the second, refined self-consistent run, so their difference is less sure."]}}, {"guests_per_nm2": 3.53, "guests'_spacing_along_their_rows_and_between_those_A": [4.8, 5.9], "doubts": ["Some of these results are doubtful; see the notes after them."], "results": {"r²SCAN": {"specific_resistance_fOhm_m2": 1.87, "conductance_per_fOhm_m2": 0.2853, "perfect_crystal's_ballistic_conductance_per_fOhm_m2": 0.611, "percent_of_channels_reflected": 53.3, "program's_estimate_of_the_k_sum's_error_in_the_conductance_percent": 0.7}, "PBEsol": {"specific_resistance_fOhm_m2": 1.82, "conductance_per_fOhm_m2": 0.2892, "perfect_crystal's_ballistic_conductance_per_fOhm_m2": 0.611, "percent_of_channels_reflected": 52.7, "program's_estimate_of_the_k_sum's_error_in_the_conductance_percent": 0.7}, "LAK": {"specific_resistance_fOhm_m2": 1.87, "conductance_per_fOhm_m2": 0.2862, "perfect_crystal's_ballistic_conductance_per_fOhm_m2": 0.615, "percent_of_channels_reflected": 53.5, "program's_estimate_of_the_k_sum's_error_in_the_conductance_percent": 0.7}}, "clean_boundary's_specific_resistance_fOhm_m2": {"r²SCAN": 0.827, "PBEsol": 0.783, "LAK": 0.814}, "added_resistance_fOhm_m2": {"r²SCAN": 1.04, "PBEsol": 1.04, "LAK": 1.05}, "added_as_percent_of_the_clean": {"r²SCAN": 126, "PBEsol": 132, "LAK": 129}, "agreement": "All 3 methods with a value have it raise the resistance, by 126% to 132%.", "in_r²SCAN": {"guest's_neighbours_within_1.25_times_its_shortest_bonds_A": {"Si": [2.4, 2.61, 2.7, 2.77, 3.11, 3.12], "Ti": [2.66, 2.76, 2.79, 2.81, 2.84]}, "widening_over_the_clean_boundary_A": 0.17, "grains'_slide_from_the_start_A": 0.13, "largest_change_in_a_distance_under_3.5_A_from_the_start_A": 0.1, "guest's_Bader_charge_e": -0.63}, "notes_on_the_results": {"doubts": ["In r²SCAN and PBEsol and LAK this cell or the clean one lacks the second, refined self-consistent run, so their difference is less sure."]}}], "the_boundary": {"about": "In r²SCAN, for the clean boundary in the periodic bicrystal. A bond joins unlike atoms within 3.47 Å. An atom is disturbed if its neighbours lie, as a root mean square, over a tenth of the shortest bond from their places in either grain.", "lattice_constants_A": [4.779, 8.228, 8.521], "energy_J_m2": 0.273, "excess_volume_A3_per_A2": 0.12, "repeat's_area_A2": 28.3, "the_boundary's_plane_is": "a mirror", "disturbed_atoms_per_nm2": 35.3, "net_bonds_missing_per_nm2": 0.0, "shortest_distances_A": {"bicrystal": {"Si–Si": 2.31, "Si–Ti": 2.48, "Ti–Ti": 3.18}, "bulk": {"Si–Si": 2.52, "Si–Ti": 2.55, "Ti–Ti": 3.19}}}, "structure_at_3.53_guests_per_nm2": {"guest's_place_among_the_atoms_between_counted_from_0": 17, "repeat_in_the_plane_A": [[4.7789, 0.0, 0.0], [0.0, 5.9227, 0.0]], "lower_crystal": {"fills_the_heights_below_A": 2.529, "vectors_A": [[-4.7789, 0.0, 0.0], [0.0, -5.9227, 0.0], [2.3894, 2.8576, 2.9596]], "atoms_A": [["Ti", 4.175, 1.484, 5.969], ["Ti", 2.98, 1.587, 3.009], ["Si", 1.785, 0.762, -0.912], ["Si", 1.785, 2.62, 1.012], ["Si", 2.98, -0.341, 1.012], ["Si", 2.98, 3.516, 5.007]]}, "atoms_between_A": [["Ti", 1.785, 4.545, 3.007], ["Ti", 2.981, 1.58, 3.007], ["Si", 4.178, 5.472, 3.97], ["Si", 0.588, 2.516, 3.975], ["Si", 2.98, 3.507, 5.008], ["Si", 1.78, 0.546, 5.003], ["Ti", 4.173, 1.483, 5.971], ["Ti", 0.586, 4.438, 5.985], ["Si", 2.989, 5.36, 6.901], ["Si", 1.788, 2.406, 6.918], ["Si", 0.59, 0.477, 7.968], ["Si", 4.174, 3.429, 8.051], ["Ti", 1.769, 4.37, 8.86], ["Ti", 2.995, 1.334, 8.871], ["Si", 4.252, 5.303, 9.942], ["Si", 0.647, 2.256, 10.036], ["Si", 1.9, 0.22, 10.86], ["Ag", 2.999, 3.239, 10.936], ["Ti", 0.639, 4.186, 12.077], ["Ti", 4.246, 1.085, 12.121], ["Si", 1.879, 0.241, 13.215], ["Si", 3.161, 3.161, 13.331], ["Si", 0.705, 2.222, 14.088], ["Si", 4.264, 5.194, 14.123], ["Ti", 1.874, 4.262, 15.131], ["Ti", 3.084, 1.283, 15.153], ["Si", 0.686, 0.367, 16.091], ["Si", 4.286, 3.313, 16.096], ["Si", 3.082, 5.275, 17.129], ["Si", 1.883, 2.321, 17.134], ["Ti", 0.688, 4.354, 18.088], ["Ti", 4.274, 1.391, 18.086], ["Si", 3.083, 3.422, 19.052], ["Si", 1.883, 0.46, 19.049], ["Si", 4.273, 5.388, 20.083], ["Si", 0.69, 2.425, 20.081], ["Ti", 3.079, 1.497, 21.046], ["Ti", 1.883, 4.458, 21.045]], "upper_crystal": {"fills_the_heights_above_A": 21.526, "vectors_A": [[4.7789, 0.0, 0.0], [0.0, 5.9227, 0.0], [-2.3894, -2.8576, 2.9596]], "atoms_A": [["Ti", 0.689, 4.357, 18.085], ["Ti", 1.884, 4.254, 15.126], ["Si", 3.079, 5.079, 11.204], ["Si", 3.079, 3.221, 13.128], ["Si", 1.884, 6.182, 13.128], ["Si", 1.884, 2.325, 17.124]]}}, "run_times": ["r²SCAN relaxation between two leads, in our DFT code (66 atoms): 9 s on one H200.", "r²SCAN relaxation of a bicrystal and its third vector, in our DFT code (192 atoms): 171 s on 32 vCPUs (Intel Xeon).", "r²SCAN relaxation of a bicrystal and its third vector, in our DFT code (192 atoms): 12 s on one H200.", "r²SCAN relaxation between two leads, in our DFT code, 2 runs (66 to 264 atoms): 58 to 221 s each on 32 vCPUs (AMD EPYC, Intel Xeon).", "r²SCAN transmission in our DFT code (392 atoms): 550 s on one H100.", "PBEsol transmission in our DFT code (392 atoms): 506 s on one H100.", "LAK transmission in our DFT code (392 atoms): 775 s on one H100.", "r²SCAN transmission in our DFT code, 2 runs (98 atoms): 950 to 2,034 s each on 32 vCPUs (Intel Xeon).", "PBEsol transmission in our DFT code, 2 runs (98 atoms): 476 to 5,022 s each on 32 vCPUs (Intel Xeon).", "LAK transmission in our DFT code, 2 runs (98 atoms): 1,517 to 2,181 s each on 32 vCPUs (AMD EPYC, Intel Xeon).", "r²SCAN relaxation of a bicrystal and its third vector, in our DFT code, 2 runs (48 atoms): 20 to 28 s each on 16 vCPUs (AMD EPYC)."]}